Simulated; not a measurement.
{"material": "amorphous SiO₂/largely crystalline HfO₂ with an oxide layer of 75% Mg and 25% Pr", "family": "dipole layers between amorphous silica and largely crystalline hafnia", "design": {"dopant": "Mg", "codopant": "Pr", "share": 25}, "added_cations_1e14_per_cm2": {"Mg": 5.44, "Pr": 1.81}, "method": "Learned potentials made this structure. NEP89 quenched the two films, and PET-MAD relaxed them, and then, with every mass set to 25 u, melted the middle of the stack at 5000 K, held it at 3200 K for 4.5 ps, cooled it to 1400 K in 9 ps and then to 100 K, and relaxed it. r²SCAN in our DFT code at 500 eV (PAW, Γ point, dipole correction) then relaxed it for up to 12 steps, towards 0.12 eV/Å. Atoms tagged 0 stayed where the potentials put them, and those tagged 2 moved as one body. The undoped stacks' and crystalline oxides' values were calculated beforehand in our DFT code, with the same PAW files. A threshold shift is the vacuum step of a blank, which is the same stack with a layer of HfO₂, less this stack's. The learned potential is poor for open 4f shells, so it melted La in place of Pr, and only the DFT relaxation tells the two apart. There Pr is trivalent, with its 4f electrons held in the core, so their levels are left out of the gap.", "check_against_measurements": "This method missed its check: for six elements, differences between mean shifts were 0.32 V off, where 0.25 was allowed and predicting no change gives 0.44. That supports a large change's direction, and not its size. The other quantities are unchecked. No measured shift was compared for Pr.", "limits": "There is no silicon channel, gate metal or fixed charge, and the layer was put at the interface by hand. The potentials have no explicit long-range electrostatics. PET-MAD's energies favour large dipoles more than r²SCAN's do, so it probably exaggerates differences between layers. The slab's free faces can set its gap. The melt's height is fixed by an assumed volume for each oxide, which the added thickness mostly repeats.", "note": "This is one small glass. Its step scatters from glass to glass by 0.6 to 1.2 V, depending on the layer, so only the mean of many is a prediction. A state's shares are as our DFT code divides it among the atoms, and another division would give other shares.", "caution": "Some of these results are doubtful; see the notes after them.", "zero_of_the_shifts": "The blank only adds HfO₂ to HfO₂, which should shift nothing, yet its vacuum step lies 0.26 ± 0.05 V from that of the stack with no layer, for an unknown cause. So the zero of these shifts is unsure by about that much, and those from the blank were mostly more negative than the measured ones.", "threshold_shift_of_all_cells_V": {"mean": -0.412, "standard_error": 0.072, "cells": 128, "mean_from_the_stack_with_no_layer": -0.147}, "r2SCAN": {"vacuum_step_hafnia_less_silica_eV": -1.433, "slab_gap_eV": 3.941, "highest_filled_state_shares": {"O": 0.93, "Si": 0.0, "Hf": 0.0, "Pr": 0.0, "Mg": 0.06}, "lowest_empty_state_shares": {"O": 0.39, "Si": 0.0, "Hf": 0.61, "Pr": 0.0, "Mg": 0.0}, "threshold_shift_V": -0.408, "largest_force_left_eV_per_angstrom": 0.413, "dopants": {"Mg": {"effective_coordination_number": 3.73, "oxygen_bond_angstrom": 1.952, "share_of_its_oxygens_on_Si": 0.38, "share_of_its_oxygens_on_Hf": 0.56}, "Pr": {"effective_coordination_number": 5.94, "oxygen_bond_angstrom": 2.444, "share_of_its_oxygens_on_Si": 0.33, "share_of_its_oxygens_on_Hf": 0.67}}, "Si_O_Si_bridges": 45, "oxygens_on_one_Si": 6, "O_O_bonds": 0}, "structure_from_the_learned_potentials": {"cell_angstrom": [10.5, 10.5, 29.0], "elements": "O Si O Si O O Si Si O Si O Si O O O O Si O O O O Si Si O O O Si O O O O O Si O O O O Si O O O O Si O O Si Si Si O O O Si O O Si O O O O O O Si Si O O O O O Si Si Si Si O Hf O O Hf O O O Hf Hf O O O Hf O Hf O Hf O O Hf O O O O Hf O O O O O Hf Hf O O Hf Hf O O Hf Hf O Hf O O Hf O O O O O O O O Hf O Hf O Hf O O O O O O Hf O O O Hf Hf Hf Pr O Mg O Mg O Mg O O O O Pr Mg O Mg O Mg", "tags": "00111000011111000101011110011001010101110110101111110011011000000000001111222222211212111121222212111111212122222222212111122221112212121111211111111111111111111", "positions_angstrom": [[10.264, 2.8, 5.716], [2.263, 7.018, 7.26], [4.375, 5.779, 12.512], [7.6, 0.757, 12.571], [3.343, 7.955, 11.234], [3.798, 2.827, 8.505], [10.419, 5.594, 7.756], [8.931, 3.667, 6.225], [3.517, 6.931, 6.257], [5.453, 6.634, 13.35], [5.461, 1.769, 10.166], [4.03, 2.529, 10.116], [8.353, 4.66, 11.577], [4.962, 9.785, 10.96], [2.628, 7.058, 8.841], [5.298, 7.05, 8.081], [6.586, 6.3, 8.673], [9.196, 0.457, 13.07], [7.691, 7.498, 8.738], [8.838, 7.008, 10.954], [1.378, 5.684, 7.077], [0.27, 0.104, 12.818], [4.169, 9.004, 12.101], [9.285, 2.576, 10.309], [0.53, 0.078, 11.237], [4.754, 1.205, 6.564], [3.985, 2.627, 6.901], [7.296, 0.132, 11.066], [1.374, 1.248, 13.32], [5.816, 10.239, 8.534], [1.142, 0.468, 6.346], [4.98, 8.208, 13.236], [9.658, 3.0, 8.786], [3.232, 10.092, 12.87], [2.437, 2.69, 6.352], [2.357, 4.178, 13.134], [10.167, 6.987, 8.532], [7.611, 6.027, 11.355], [3.965, 3.942, 10.857], [6.715, 0.449, 13.856], [7.506, 3.908, 5.438], [0.899, 8.062, 10.62], [5.948, 0.218, 10.121], [3.308, 9.922, 7.656], [9.942, 3.25, 13.023], [5.055, 7.336, 6.494], [0.355, 9.493, 10.092], [9.06, 7.666, 9.506], [6.484, 5.805, 10.196], [7.601, 2.357, 12.339], [9.314, 9.236, 9.713], [3.189, 4.87, 11.946], [1.452, 8.335, 6.752], [1.031, 9.946, 8.753], [2.238, 7.178, 10.403], [3.036, 1.608, 11.089], [5.306, 8.948, 6.27], [2.082, 5.728, 11.085], [6.924, 6.627, 12.648], [5.923, 6.235, 5.628], [10.247, 4.506, 8.938], [1.723, 9.815, 7.331], [6.281, 4.722, 6.2], [6.855, 5.044, 7.689], [4.933, 3.802, 6.272], [8.547, 2.899, 7.607], [9.44, 5.187, 6.534], [0.447, 2.175, 8.201], [0.943, 2.064, 6.631], [4.836, 10.209, 7.229], [2.937, 1.201, 12.676], [8.885, 3.186, 11.812], [0.609, 5.242, 19.81], [0.415, 9.489, 17.75], [0.631, 6.357, 23.498], [0.625, 8.799, 23.56], [9.38, 2.411, 23.137], [2.376, 6.406, 21.54], [4.126, 6.356, 23.497], [2.377, 1.159, 21.556], [2.376, 7.652, 23.129], [4.066, 3.848, 18.179], [1.134, 8.414, 16.244], [9.377, 9.131, 21.746], [9.229, 8.102, 17.782], [5.879, 2.411, 23.137], [2.392, 9.997, 18.22], [5.844, 1.341, 19.425], [3.89, 10.429, 16.039], [2.379, 6.624, 19.467], [5.874, 6.41, 21.539], [4.06, 7.731, 19.312], [0.63, 4.994, 22.021], [2.377, 3.877, 21.74], [7.628, 8.799, 23.562], [0.628, 3.556, 23.556], [9.058, 0.118, 17.849], [9.377, 7.655, 23.13], [7.588, 10.493, 19.944], [6.111, 7.935, 17.72], [7.628, 7.764, 19.776], [5.824, 5.253, 17.862], [3.908, 3.403, 16.264], [9.408, 6.614, 19.313], [4.127, 10.246, 22.038], [3.765, 7.667, 16.536], [9.38, 6.407, 21.543], [0.652, 4.157, 17.731], [7.629, 10.247, 22.04], [5.879, 3.882, 21.742], [7.629, 1.114, 23.514], [2.378, 2.409, 23.138], [0.627, 10.246, 22.038], [9.381, 3.877, 21.738], [7.631, 4.993, 22.019], [0.631, 1.112, 23.514], [4.126, 8.797, 23.558], [9.226, 1.323, 19.455], [4.129, 1.111, 23.513], [7.588, 2.53, 19.583], [4.1, 5.227, 19.874], [9.744, 2.772, 18.188], [0.553, 0.342, 19.791], [5.879, 9.135, 21.75], [7.631, 3.556, 23.552], [5.878, 1.163, 21.556], [5.877, 7.653, 23.129], [2.32, 5.496, 17.72], [7.601, 9.171, 18.345], [9.331, 5.279, 17.777], [4.127, 4.993, 22.021], [2.376, 9.132, 21.747], [7.628, 5.257, 19.818], [9.378, 1.158, 21.557], [0.773, 7.812, 19.222], [7.626, 6.359, 23.492], [4.244, 10.463, 19.876], [2.517, 1.11, 19.456], [2.046, 2.839, 18.437], [4.128, 2.434, 19.673], [4.127, 3.554, 23.554], [7.62, 3.873, 18.025], [4.232, 9.234, 17.648], [5.879, 6.602, 19.436], [5.483, 1.575, 15.567], [3.811, 1.972, 13.77], [2.076, 10.007, 15.24], [6.0, 0.014, 17.809], [5.378, 6.606, 16.467], [7.794, 2.963, 16.254], [0.567, 4.592, 13.814], [0.826, 3.583, 15.755], [0.866, 6.195, 14.729], [0.626, 9.343, 13.719], [0.638, 0.447, 16.29], [9.626, 1.904, 15.435], [2.709, 3.248, 14.818], [5.79, 2.719, 17.897], [0.089, 7.853, 14.71], [5.629, 6.035, 14.779], [2.153, 6.728, 16.091]]}, "structure_after_r2SCAN": {"cell_angstrom": [10.5, 10.5, 29.0], "elements": "O Si O Si O O Si Si O Si O Si O O O O Si O O O O Si Si O O O Si O O O O O Si O O O O Si O O O O Si O O Si Si Si O O O Si O O Si O O O O O O Si Si O O O O O Si Si Si Si O Hf O O Hf O O O Hf Hf O O O Hf O Hf O Hf O O Hf O O O O Hf O O O O O Hf Hf O O Hf Hf O O Hf Hf O Hf O O Hf O O O O O O O O Hf O Hf O Hf O O O O O O Hf O O O Hf Hf Hf Pr O Mg O Mg O Mg O O O O Pr Mg O Mg O Mg", "tags": "00111000011111000101011110011001010101110110101111110011011000000000001111222222211212111121222212111111212122222222212111122221112212121111211111111111111111111", "positions_angstrom": [[10.264, 2.8, 5.716], [2.263, 7.018, 7.26], [4.345, 5.713, 12.722], [7.544, 0.646, 12.513], [3.609, 7.831, 11.075], [3.798, 2.827, 8.505], [10.419, 5.594, 7.756], [8.931, 3.667, 6.225], [3.517, 6.931, 6.257], [5.5, 6.722, 13.281], [5.487, 1.79, 10.15], [4.05, 2.542, 10.099], [8.11, 4.625, 11.919], [4.99, 9.871, 11.017], [2.628, 7.058, 8.841], [5.298, 7.05, 8.081], [6.586, 6.3, 8.673], [9.14, 0.418, 13.022], [7.691, 7.498, 8.738], [8.926, 6.759, 10.883], [1.378, 5.684, 7.077], [0.215, 0.122, 12.721], [4.166, 8.972, 12.033], [9.118, 2.661, 10.277], [0.466, 0.183, 11.144], [4.754, 1.205, 6.564], [3.985, 2.627, 6.901], [7.341, 0.081, 10.974], [1.365, 1.22, 13.256], [5.816, 10.239, 8.534], [1.142, 0.468, 6.346], [4.865, 8.24, 13.276], [9.658, 3.0, 8.786], [3.04, 9.978, 12.618], [2.437, 2.69, 6.352], [2.268, 4.06, 13.044], [10.167, 6.987, 8.532], [7.574, 5.98, 11.326], [4.014, 3.926, 10.904], [6.686, 0.258, 13.788], [7.506, 3.908, 5.438], [1.064, 8.128, 10.697], [5.96, 0.239, 10.099], [3.308, 9.922, 7.656], [9.84, 3.056, 12.917], [5.055, 7.336, 6.494], [0.398, 9.477, 10.106], [9.062, 7.599, 9.52], [6.524, 5.662, 10.134], [7.452, 2.249, 12.321], [9.354, 9.135, 9.828], [3.204, 4.83, 11.993], [1.452, 8.335, 6.752], [1.031, 9.946, 8.753], [2.333, 7.163, 10.411], [2.982, 1.577, 10.922], [5.306, 8.948, 6.27], [2.144, 5.732, 11.112], [6.799, 6.923, 12.324], [5.923, 6.235, 5.628], [10.247, 4.506, 8.938], [1.723, 9.815, 7.331], [6.281, 4.722, 6.2], [6.855, 5.044, 7.689], [4.933, 3.802, 6.272], [8.547, 2.899, 7.607], [9.44, 5.187, 6.534], [0.447, 2.175, 8.201], [0.943, 2.064, 6.631], [4.836, 10.209, 7.229], [2.888, 1.098, 12.48], [8.694, 3.14, 11.806], [0.275, 5.033, 19.453], [0.06, 9.316, 17.424], [0.281, 6.155, 23.129], [0.276, 8.597, 23.19], [9.03, 2.209, 22.767], [2.027, 6.204, 21.17], [3.776, 6.154, 23.127], [2.028, 0.957, 21.186], [2.027, 7.45, 22.759], [3.707, 3.655, 17.864], [0.79, 8.224, 15.965], [9.027, 8.929, 21.377], [8.885, 7.921, 17.447], [5.53, 2.209, 22.768], [2.054, 9.754, 17.89], [5.509, 1.148, 19.078], [3.572, 10.337, 15.779], [2.026, 6.449, 19.114], [5.524, 6.208, 21.169], [3.692, 7.534, 18.938], [0.28, 4.792, 21.652], [2.028, 3.675, 21.37], [7.278, 8.597, 23.192], [0.278, 3.354, 23.186], [8.684, -0.048, 17.468], [9.028, 7.453, 22.76], [7.253, 10.294, 19.583], [5.736, 7.768, 17.419], [7.284, 7.575, 19.427], [5.462, 5.075, 17.531], [3.607, 3.228, 15.96], [9.057, 6.448, 18.962], [3.778, 10.044, 21.668], [3.464, 7.513, 16.101], [9.03, 6.205, 21.173], [0.324, 3.999, 17.455], [7.279, 10.045, 21.67], [5.529, 3.68, 21.373], [7.279, 0.912, 23.145], [2.028, 2.207, 22.768], [0.278, 10.044, 21.669], [9.032, 3.675, 21.368], [7.281, 4.791, 21.649], [0.281, 0.91, 23.145], [3.776, 8.595, 23.188], [8.88, 1.135, 19.077], [3.779, 0.909, 23.144], [7.259, 2.337, 19.238], [3.747, 5.038, 19.529], [9.4, 2.591, 17.81], [0.201, 0.152, 19.418], [5.529, 8.933, 21.38], [7.282, 3.354, 23.183], [5.528, 0.961, 21.186], [5.527, 7.451, 22.759], [2.001, 5.332, 17.368], [7.258, 8.981, 17.985], [8.987, 5.105, 17.445], [3.778, 4.791, 21.651], [2.027, 8.93, 21.377], [7.267, 5.066, 19.468], [9.029, 0.956, 21.187], [0.403, 7.614, 18.918], [7.276, 6.157, 23.123], [3.916, 10.255, 19.501], [2.174, 0.897, 19.085], [1.696, 2.646, 18.111], [3.773, 2.215, 19.328], [3.777, 3.352, 23.184], [7.272, 3.71, 17.704], [3.92, 9.067, 17.282], [5.522, 6.424, 19.086], [5.283, 1.453, 15.351], [3.819, 1.853, 13.518], [1.803, 9.831, 15.05], [5.692, -0.144, 17.441], [5.056, 6.422, 16.153], [7.401, 2.798, 15.937], [0.429, 4.473, 13.592], [0.544, 3.462, 15.49], [0.586, 6.144, 14.329], [0.541, 9.273, 13.487], [0.33, 0.285, 16.016], [9.338, 1.83, 15.205], [2.381, 2.863, 14.581], [5.453, 2.561, 17.607], [-0.221, 7.779, 14.353], [6.089, 6.229, 14.65], [1.832, 6.566, 15.731]]}, "notes_on_the_results": {"known_limit": "Where our DFT code holds a lanthanide's 4f shell in the core, it uses pslibrary's PAW files with an added f projector. That projector was set by agreement with VASP, so a repeat in VASP isn't wholly independent. "}, "run_times": ["melt and quench of 2 cells with the learned potential PET-MAD, 64 runs (161 atoms): 2,188 to 4,863 s each on 4 vCPUs (AMD EPYC, Intel Xeon).", "r²SCAN relaxation in our DFT code, 128 runs (161 atoms): 121 to 919 s each on 16 vCPUs (AMD EPYC, Intel Xeon).", "HSE06 single point in our DFT code, 4 runs (161 atoms): 596 to 662 s each on 16 vCPUs (AMD EPYC)."]}